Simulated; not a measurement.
{"formula": "EuGaF6", "space_group": "Fm-3m", "property": "relaxed structure and formation energy", "method": {"name": "r²SCAN", "program": "dft", "known_error": "On oxides and halides in our tests, it missed measured formation enthalpies by 0.07 eV per atom and volumes by 1% on average. Its competing phases and elements may have used any of our builds. Put on one zero, their energies agreed within 0.13 meV per atom in nine of ten, but about one magnetic run in fifty ended in another state."}, "notes": ["A learned potential took the relaxation's first steps, and DFT finished it. No distortion of lower symmetry was looked for, except any that an order of spins or orbitals brings, so the crystal may be unstable against one.", "The hull is built from a list of measured and predicted phases of these elements, in the same method. Most of those were relaxed by a learned potential and then loosely by DFT, which in a few left the potential's cell as it was.", "Our list of phases has no other structure of this formula, so none was compared.", "r²SCAN puts Eu's filled 4f levels too high, which narrows the gap of a compound of divalent Eu or closes it, and its volume can be 5% too small. It also binds trivalent Eu too weakly, by about 0.6 eV for each Eu atom beyond its usual error, in our test against measurement.", "Beside the open 4f shell of trivalent Ce, Eu or Yb, the gap in r²SCAN usually opens at the 4f levels, and was 4 to 8 times too narrow in our tests on five oxides.", "r²SCAN can choose the wrong magnetic order, or give one to a crystal that really has none."], "caution": "Some of these results are doubtful; see the notes after them.", "structure": {"cell": {"a": 8.229}, "sites": [["Eu", "4a", 0, 0, 0], ["Ga", "4b", 0.5, 0.5, 0.5], ["F", "24e", 0.2707, 0, 0]], "relaxed_in": "r²SCAN", "before_relaxation": {"source": "a calculated one from the Alexandria database", "space_group": "Fm-3m", "cell": {"a": 8.324}, "sites": [["Eu", "4a", 0, 0, 0], ["Ga", "4b", 0.5, 0.5, 0.5], ["F", "24e", 0.27, 0, 0]]}}, "values": {"formation_energy_eV_per_atom": -3.39, "energy_above_hull_meV_per_atom": 58, "cohesive_energy_eV_per_atom": 4.68, "band_gap_eV": 0.83, "gap_is_direct": false, "least_direct_gap_eV": 0.87, "density_g_per_cm3": 4.0, "volume_Å3_per_atom": 17.42, "magnetic_order": "ferromagnetic", "kind_of_order_is_decided_in_this_method": false, "net_moment_μB_per_formula_unit": 6.0, "dimensions_of_bonding": 3, "is_polar": false, "nearest_neighbours_Å": {"Ga–F": 1.89, "Eu–F": 2.23}, "neighbours": {"Eu": "6 F at 2.23 Å [EuF₆ octahedron]", "Ga": "6 F at 1.89 Å [GaF₆ octahedron]", "F": "1 Ga at 1.89 Å and 1 Eu at 2.23 Å"}, "lowest_mixture_of_other_formulas": [{"formula": "GaF3", "space_group": "R-3c", "share_of_atoms": 0.5, "formation_energy_eV_per_atom": -2.903, "structure_is_from": "the Materials Project"}, {"formula": "EuF3", "space_group": "P6_3cm", "share_of_atoms": 0.5, "formation_energy_eV_per_atom": -3.995, "structure_is_by_analogy": true}], "energy_above_that_mixture_meV_per_atom": 58}, "notes_on_the_results": {"notes": ["The lowest orders that were compared lie within 1 meV per magnetic atom of each other, so in this method the crystal would order only below about 10 K, if at all, unless other pairs of spins couple more strongly.", "Through its 6 F, Eu shares corners with 6 Ga. Through its 6 F, Ga shares corners with 6 Eu.", "The formation energy is relative to distorted bcc Eu (antiferromagnetic in r²SCAN), α-Ga and F₂ molecules.", "The EuF₃ in the mixture lies 3 meV per atom below a measured form, which is in space group Pnma (COD 1532444).", "Its Eu has a moment of about 6 μB, which marks it as trivalent, or nearly so. The real trivalent ion has no moment in its ground state, since its orbital moment, which is left out here, cancels its spin. r²SCAN also puts its one empty majority-spin 4f level at or just above the Fermi level, which closes any real gap or makes it far too narrow.", "The magnetic order is undecided, since the lowest states are too close to rank with confidence.", "A distortion to a lower symmetry strains the crystal by up to 1.4% and shifts atoms by up to 0.01 Å, which is averaged out in the structure that is given.", "Both edges of the gap belong to the majority spin. The least direct gap within one spin lies at L."]}, "run_times": {"relaxation_and_ground_state": ["The learned potential PET-OMat, first guess at the structure, which DFT may not use (8 atoms): 11 s on 4 vCPUs (AMD EPYC).", "r²SCAN single point, 9 runs (spin-polarised): from 8 s (8 atoms, 5×5×5 k-mesh, light settings) to 21 s (8 atoms, 9×9×9 k-mesh) on 4 vCPUs (Intel Xeon), summing to 2.0 min.", "r²SCAN single point (16 atoms, 360 k-points, spin-polarised): 62 s on 16 vCPUs (Intel Xeon).", "r²SCAN relaxation, 3 runs (spin-polarised, 5 steps): from 20 s (8 atoms, 7×7×7 k-mesh) to 2.2 min (16 atoms, 360 k-points) on 16 vCPUs (Intel Xeon), summing to 3.7 min.", "r²SCAN single point, 7 runs (spin-polarised): from 7 s (8 atoms, 5×5×5 k-mesh, light settings) to 18 s (8 atoms, 7×7×7 k-mesh) on 4 vCPUs (Intel Xeon), summing to 80 s.", "r²SCAN single point, 2 runs (16 atoms, spin-polarised): 9 s (64 k-points, light settings) and 14 s (160 k-points) on 16 vCPUs (Intel Xeon).", "r²SCAN relaxation (8 atoms, 5×5×5 k-mesh, spin-polarised, 5 steps): 21 s on 4 vCPUs (Intel Xeon).", "r²SCAN single point with band energies (8 atoms, 7×7×7 k-mesh, bands at 103 k-points, spin-polarised): 23 s on 16 vCPUs (Intel Xeon).", "r²SCAN single point with band energies (8 atoms, 7×7×7 k-mesh, bands at 27 k-points, spin-polarised): 38 s on 4 vCPUs (Intel Xeon).", "Together these used 1.8 vCPU-hours."]}}